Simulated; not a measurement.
{"formula": "PbSeO4", "space_group": "P2_1/c", "property": "Bader charges", "method": {"name": "r²SCAN, with Bader's analysis of the density", "program": "our DFT code", "known_error": "In our tests on over 100 crystals, our DFT code's and VASP's mean charges of an element differed by 0.01 e in the median, and by about 0.3 e at most, in perchlorates, where our DFT code's match a calculation with all the electrons."}, "notes": ["A Bader charge is not an oxidation state: in a salt it's usually smaller, and in an alloy it also counts how the atoms share the space.", "Our own script averages the atoms' charges, and gives any maximum of the density on a bond between two like atoms of a non-metal or metalloid to those atoms.", "The values leave out spin–orbit coupling.", "The remaining notes are on the crystal's structure and ground state.", "The gap in r²SCAN is typically 20 to 30% too narrow, by our tests.", "With spin–orbit coupling a gap in r²SCAN is usually too narrow, so it needn't be nearer the real one than the gap without."], "structure": {"cell": {"a": 6.972, "b": 7.429, "c": 8.79, "beta": 127.31}, "sites": [["Pb", "4e", 0.1887, 0.1474, 0.285], ["Se", "4e", 0.3147, 0.6639, 0.1957], ["O", "4e", 0.136, 0.6582, 0.6193], ["O", "4e", 0.1883, 0.5039, 0.2359], ["O", "4e", 0.3462, 0.609, 0.0285], ["O", "4e", 0.4063, 0.207, 0.1178]], "relaxed_in": "r²SCAN", "starting_structure": "a measured one from the Crystallography Open Database"}, "values": {"mean_charges_e": {"Pb": 1.58, "Se": 2.95, "O": -1.13}, "mean_basin_volumes_Å3": {"Pb": 20.7, "Se": 8.3, "O": 15.4}}, "ground_state": {"method": "r²SCAN", "program": "our DFT code", "energy_above_hull_meV_per_atom": 0, "magnetic_order": "none"}, "run_times": {"this_property": ["Our DFT code, r²SCAN single point with Bader charges (24 atoms, 120 k-points): 14 s on 16 vCPUs (AMD EPYC)."]}}